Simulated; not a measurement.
{"formula": "Pt2ZnAl2", "space_group": "P-3m1", "property": "surface energy and work function", "of": {"face": "(1 0 -1 0)", "termination": "half a plane of Zn, with PtAl at 1.21 Å beneath it as cut"}, "method": {"name": "r²SCAN on a slab", "program": "dft", "known_error": "In our r²SCAN tests, work functions were 0.2 eV too low on average and up to 0.7 (37 faces of 16 crystals), and five elements' mean surface energies within 21% of measurement; compounds' are untested."}, "notes": ["The surface stress is rough: in our test on one face of a metal, it went from 0.8 to 1.9 N/m with the mesh and the thickness.", "The cut leaves half of one plane on each side, and a face that ends in a whole plane can have very different values.", "The cut breaks 13.7 Pt–Zn (2.59 Å), 13.7 Zn–Al (3.03 Å), 9.1 Pt–Al (2.59 Å) and 4.6 Al–Al (2.90 Å) bonds per nm², for the two new faces together.", "The slab is bare and stoichiometric. A learned potential (PET-OMat) chose its cut and starting positions, from which r²SCAN relaxed it. A reconstruction may have been missed, and no other thickness was tried.", "The values leave out spin–orbit coupling."], "values": {"surface_energy_J_per_m2": 1.45, "work_function_eV": 4.21, "tensile_surface_stress_averaged_over_directions_N_per_m": 0.7, "outer_atoms_move_out_from_slab_middle_A": {"Zn": 0.0}}, "structure": {"cell": {"a": 4.198, "c": 5.225}, "sites": [["Pt", "2d", "1/3", "2/3", 0.1757], ["Zn", "1a", 0, 0, 0], ["Al", "2d", "1/3", "2/3", 0.6517]], "relaxed_in": "r²SCAN", "starting_structure": "a calculated one from the Alexandria database", "slab": {"atoms": 40, "thickness_A": 14.5, "surface_cell": {"a": 4.2, "b": 10.45, "gamma": 90.0}}}, "ground_state": {"method": "r²SCAN", "program": "dft", "energy_above_hull_meV_per_atom": 20, "magnetic_order": "none"}, "notes_on_the_results": {"notes": ["Another cut of this face gives 1.43 J/m², as the mean of its two sides."]}, "run_times": {"this_property": ["The learned potential PET-OMat, first guess at the structure, which DFT may not use (5 atoms): 7 s on 4 vCPUs (AMD EPYC).", "The learned potential PET-OMat, screening and relaxations of candidate slabs, 3 runs (at most 112 atoms): from 25 s (1 face) to 2.6 min (13 faces) on 16 vCPUs, summing to 3.6 min.", "r²SCAN relaxation in a fixed cell, 4 runs (cell with vacuum): from 7 s (15 atoms, 81 k-points, 4 steps) to 1.7 min (40 atoms, 36 k-points, 6 steps) on 16 vCPUs (Intel Xeon), summing to 3.2 min.", "r²SCAN single point, 4 runs: from 39 s (10 atoms, 1,404 k-points) to 75 s (40 atoms, 78 k-points, cell with vacuum) on 16 vCPUs (Intel Xeon), summing to 3.6 min.", "r²SCAN single point, 4 runs: from 14 s (5 atoms, 13×13×13 k-mesh) to 2.0 min (5 atoms, 3,718 k-points) on 4 vCPUs (Intel Xeon), summing to 3.7 min.", "Together these used 3.0 vCPU-hours.", "These runs were for 4 cuts of its faces together."]}}